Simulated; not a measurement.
{"series": "Ru adatoms on Co(0001), with a solute in a quarter of its top layer", "what_changes": "the solute", "about": "These values are gathered from the members' own records, and the series may have further members that aren't given here. A pair of members is compared in the methods that have both. The methods disagree on it if two put it in opposite orders, each by more than any stated margin, and it's otherwise too close to tell if one is within that margin. Signs are counted likewise. A percentage is null where the mean size is within the margin. Agreement between methods doesn't show that they're right.", "quantities": [{"quantity": "barrier for hopping, in the easiest direction, in eV", "methods_and_checks": [{"for": ["none"], "about": "Plane-wave PAW in the DFT code. Sites and paths were searched on a learned potential that was corrected to each member's first method, and were converged in every semilocal one, while any hybrid's values are single points. A barrier for hopping is the highest saddle on the lowest route that was found from the adatom's lowest site to a copy of it, less that site's energy. On flat faces, mostly of metals, r²SCAN+rVV10's barriers have a median error of 26% against 87 measurements, which misses our mark of 20%."}, {"for": ["Mg", "Al", "Si", "Ti", "Cr", "Mn", "Ni", "Cu", "Zn", "Ga", "Ge", "Zr", "Mo", "Ru", "Pd", "Ag", "In", "Sn", "Sb", "Ta", "W", "Ir", "Pt", "Au", "Pb", "Bi"], "about": "Plane-wave PAW in the DFT code. Sites and paths were searched on a learned potential that was corrected to each member's first method, and were converged in every semilocal one, while any hybrid's values are single points. A barrier for hopping is the highest saddle on the lowest route that was found from the adatom's lowest site to a copy of it, less that site's energy. On flat faces, mostly of metals, r²SCAN+rVV10's barriers have a median error of 26% against 87 measurements, which misses our mark of 20%. No strained, capped, alloyed or partly covered metal was among them."}], "members": [{"member": "none", "RPBE": 0.117, "r²SCAN+rVV10": 0.066}, {"member": "Mg", "RPBE": 1.216, "r²SCAN+rVV10": 1.278}, {"member": "Al", "RPBE": 0.576, "r²SCAN+rVV10": 0.767}, {"member": "Si", "RPBE": 0.404, "r²SCAN+rVV10": 0.188}, {"member": "Ti", "RPBE": 0.57, "r²SCAN+rVV10": 0.593}, {"member": "Cr", "note": "Its own record lists a doubt.", "RPBE": 0.177, "r²SCAN+rVV10": 0.643}, {"member": "Mn", "note": "Its own record lists a doubt.", "r²SCAN+rVV10": 1.173}, {"member": "Ni", "RPBE": 0.241, "r²SCAN+rVV10": 0.149}, {"member": "Cu", "RPBE": 0.607, "r²SCAN+rVV10": 0.626}, {"member": "Zn", "RPBE": 0.85, "r²SCAN+rVV10": 0.837}, {"member": "Ga", "RPBE": 0.603, "r²SCAN+rVV10": 0.654}, {"member": "Ge", "note": "Its own record lists a doubt.", "RPBE": 0.203, "r²SCAN+rVV10": 0.33}, {"member": "Zr", "RPBE": 0.821, "r²SCAN+rVV10": 0.795}, {"member": "Mo", "note": "Its own record lists a doubt.", "RPBE": 0.209, "r²SCAN+rVV10": 0.261}, {"member": "Ru", "RPBE": 0.374, "r²SCAN+rVV10": 0.538}, {"member": "Pd", "RPBE": 0.871, "r²SCAN+rVV10": 0.771}, {"member": "Ag", "RPBE": 1.177, "r²SCAN+rVV10": 1.015}, {"member": "In", "note": "Its own record lists a doubt, and the adatom is only metastable on the surface. A rearranged structure has an adsorption energy of -5.37 eV in RPBE.", "RPBE": 0.982, "r²SCAN+rVV10": 1.083}, {"member": "Sn", "RPBE": 0.686, "r²SCAN+rVV10": 0.763}, {"member": "Sb", "note": "Its own record lists a doubt, and the adatom is only metastable on the surface. A rearranged structure has an adsorption energy of -5.52 eV in RPBE.", "RPBE": 0.378, "r²SCAN+rVV10": 0.565}, {"member": "Ta", "RPBE": 0.485, "r²SCAN+rVV10": 0.547}, {"member": "W", "note": "Its own record lists a doubt.", "RPBE": 0.23, "r²SCAN+rVV10": 0.127}, {"member": "Ir", "RPBE": 0.337, "r²SCAN+rVV10": 0.405}, {"member": "Pt", "RPBE": 0.611, "r²SCAN+rVV10": 0.552}, {"member": "Au", "RPBE": 0.882, "r²SCAN+rVV10": 0.764}, {"member": "Pb", "note": "Its own record lists a doubt, and the adatom is only metastable on the surface. A rearranged structure has an adsorption energy of -5.57 eV in RPBE.", "RPBE": 0.917, "r²SCAN+rVV10": 0.94}, {"member": "Bi", "note": "Its own record lists a doubt, and the adatom is only metastable on the surface. A rearranged structure has an adsorption energy of -5.68 eV in RPBE.", "RPBE": 0.547, "r²SCAN+rVV10": 0.525}]}, {"quantity": "adsorption energy, in eV", "methods_and_checks": ["Plane-wave PAW in the DFT code. Sites and paths were searched on a learned potential that was corrected to each member's first method, and were converged in every semilocal one, while any hybrid's values are single points. An adsorption energy is from the clean slab and the free atom, and is negative where the atom binds. Against 26 measured adsorption energies of metal atoms, nearly all on metals, r²SCAN+rVV10's median error is 26% (0.53 eV; always guessing the measured median gives 15%), and it binds too strongly in 21. That misses our mark of 10%."], "members": [{"member": "none", "RPBE": -4.182, "r²SCAN+rVV10": -4.922}, {"member": "Mg", "RPBE": -4.791, "r²SCAN+rVV10": -5.494}, {"member": "Al", "RPBE": -4.325, "r²SCAN+rVV10": -4.995}, {"member": "Si", "RPBE": -4.173, "r²SCAN+rVV10": -4.433}, {"member": "Ti", "RPBE": -4.933, "r²SCAN+rVV10": -5.625}, {"member": "Cr", "note": "Its own record lists a doubt.", "RPBE": -4.568, "r²SCAN+rVV10": -5.329}, {"member": "Mn", "note": "Its own record lists a doubt.", "RPBE": -4.701, "r²SCAN+rVV10": -5.632}, {"member": "Ni", "RPBE": -4.124, "r²SCAN+rVV10": -4.774}, {"member": "Cu", "RPBE": -4.183, "r²SCAN+rVV10": -4.952}, {"member": "Zn", "RPBE": -4.235, "r²SCAN+rVV10": -4.901}, {"member": "Ga", "RPBE": -4.039, "r²SCAN+rVV10": -4.587}, {"member": "Ge", "note": "Its own record lists a doubt.", "RPBE": -3.695, "r²SCAN+rVV10": -4.168}, {"member": "Zr", "RPBE": -4.997, "r²SCAN+rVV10": -5.764}, {"member": "Mo", "note": "Its own record lists a doubt.", "RPBE": -4.648, "r²SCAN+rVV10": -5.179}, {"member": "Ru", "RPBE": -4.284, "r²SCAN+rVV10": -5.075}, {"member": "Pd", "RPBE": -4.327, "r²SCAN+rVV10": -5.098}, {"member": "Ag", "RPBE": -4.619, "r²SCAN+rVV10": -5.364}, {"member": "In", "note": "Its own record lists a doubt, and the adatom is only metastable on the surface. A rearranged structure has an adsorption energy of -5.37 eV in RPBE.", "RPBE": -4.482, "r²SCAN+rVV10": -5.221}, {"member": "Sn", "RPBE": -4.251, "r²SCAN+rVV10": -4.992}, {"member": "Sb", "note": "Its own record lists a doubt, and the adatom is only metastable on the surface. A rearranged structure has an adsorption energy of -5.52 eV in RPBE.", "RPBE": -3.878, "r²SCAN+rVV10": -4.572}, {"member": "Ta", "RPBE": -4.904, "r²SCAN+rVV10": -5.584}, {"member": "W", "note": "Its own record lists a doubt.", "RPBE": -4.726, "r²SCAN+rVV10": -5.219}, {"member": "Ir", "RPBE": -4.112, "r²SCAN+rVV10": -4.905}, {"member": "Pt", "RPBE": -4.143, "r²SCAN+rVV10": -4.846}, {"member": "Au", "RPBE": -4.395, "r²SCAN+rVV10": -5.22}, {"member": "Pb", "note": "Its own record lists a doubt, and the adatom is only metastable on the surface. A rearranged structure has an adsorption energy of -5.57 eV in RPBE.", "RPBE": -4.327, "r²SCAN+rVV10": -5.012}, {"member": "Bi", "note": "Its own record lists a doubt, and the adatom is only metastable on the surface. A rearranged structure has an adsorption energy of -5.68 eV in RPBE.", "RPBE": -3.925, "r²SCAN+rVV10": -4.568}], "agreement": {"margin": 0.02, "r²SCAN+rVV10 against RPBE": {"on_each_member's_sign": {"agree": 27, "disagree": 0}, "on_each_pair's_order": {"agree": 311, "disagree": 20, "too_close_to_tell": 20}, "mean_difference": -0.684, "mean_absolute_difference_as_percent_of_the_mean_size": 15.7, "mean_absolute_difference_in_changes_between_members_as_percent_of_their_mean_size": 35.5}}}, {"quantity": "barrier for exchange with a surface atom, in eV", "methods_and_checks": ["Plane-wave PAW in the DFT code. Sites and paths were searched on a learned potential that was corrected to each member's first method, and were converged in every semilocal one, while any hybrid's values are single points. In an exchange the adatom takes a surface atom's place, and that atom becomes the adatom. On flat faces, mostly of metals, r²SCAN+rVV10's barriers have a median error of 26% against 87 measurements, which misses our mark of 20%. No strained, capped, alloyed or partly covered metal was among them."], "members": [{"member": "Mg", "RPBE": 1.339, "r²SCAN+rVV10": 1.449}, {"member": "Ti", "RPBE": 1.123, "r²SCAN+rVV10": 1.087}, {"member": "Mn", "note": "Its own record lists a doubt.", "r²SCAN+rVV10": 1.532}, {"member": "Zn", "RPBE": 1.354, "r²SCAN+rVV10": 1.451}, {"member": "Ga", "RPBE": 1.131, "r²SCAN+rVV10": 1.235}, {"member": "Ge", "note": "Its own record lists a doubt.", "RPBE": 0.617, "r²SCAN+rVV10": 0.657}, {"member": "Zr", "RPBE": 1.136}, {"member": "Pd", "RPBE": 1.422, "r²SCAN+rVV10": 1.473}, {"member": "Ag", "RPBE": 1.214, "r²SCAN+rVV10": 1.38}, {"member": "In", "note": "Its own record lists a doubt, and the adatom is only metastable on the surface. A rearranged structure has an adsorption energy of -5.37 eV in RPBE.", "RPBE": 1.41, "r²SCAN+rVV10": 1.582}, {"member": "Sn", "RPBE": 1.28, "r²SCAN+rVV10": 1.343}, {"member": "Sb", "note": "Its own record lists a doubt, and the adatom is only metastable on the surface. A rearranged structure has an adsorption energy of -5.52 eV in RPBE.", "RPBE": 0.567, "r²SCAN+rVV10": 0.902}, {"member": "Ta", "RPBE": 0.995, "r²SCAN+rVV10": 1.011}, {"member": "Au", "RPBE": 1.357}, {"member": "Pb", "note": "Its own record lists a doubt, and the adatom is only metastable on the surface. A rearranged structure has an adsorption energy of -5.57 eV in RPBE.", "RPBE": 1.075, "r²SCAN+rVV10": 1.151}, {"member": "Bi", "note": "Its own record lists a doubt, and the adatom is only metastable on the surface. A rearranged structure has an adsorption energy of -5.68 eV in RPBE.", "r²SCAN+rVV10": 0.535}], "agreement": {"margin": 0.02, "r²SCAN+rVV10 against RPBE": {"on_each_member's_sign": {"agree": 12, "disagree": 0}, "on_each_pair's_order": {"agree": 60, "disagree": 3, "too_close_to_tell": 3}, "mean_difference": 0.0995, "mean_absolute_difference_as_percent_of_the_mean_size": 9.4, "mean_absolute_difference_in_changes_between_members_as_percent_of_their_mean_size": 32.5}}}]}